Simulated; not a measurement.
{"property": "capture of carriers at a defect's level", "host": "4H-SiC", "formula": "SiC", "space_group": "P6_3mc", "defect": "As on a site of Si next to a vacancy of Si", "symbol": "As_Si–v_Si", "level": "(+1/0)", "lies_on": "the hexagonal site of Si and the quasi-cubic site of Si", "series": ["Capture at the levels of As_Si–v_Si in 4H-SiC", "Capture at the (+1/0) level of As_Si in 4H-SiC, alone and with a neighbouring defect", "Capture at the (+1/0) level of v_Si in 4H-SiC, alone and with a neighbouring defect"], "method": "Every value is calculated by DFT, and not measured, in our plane-wave PAW DFT code. Each is under its method's name: the screened hybrid HSE06; DD-r²SCAN, which is r²SCAN with a share of 1/ε∞ = 0.151 of unscreened exact exchange; the middle-range hybrid HISS; or plain r²SCAN, whose gap is too narrow. The cell has 160 sites, on r²SCAN's lattice, with a shifted 2×2×2 k-mesh and smooth cutoffs centred on 390 eV (HSE06, DD-r²SCAN, HISS and r²SCAN). Each charge's start came from a search of many sites, shapes and spins in r²SCAN and HSE06, on an earlier build. HSE06 relaxed those starts. To find two states that a downhill path joins, one charge's structure is then given the other charge and relaxed. Each method relaxed both states at those spins, and followed each along the line through the minima, with closed shells kept unpolarised. Lower electronic states were searched for at both minima's structures, and not at the other points. The points take a looser SCF tolerance than the default, which moved a test's energy by under 0.2 meV. Where the carrier leaves its orbital on the defect, the difference of the two curves is extended as a straight line. Levels have Kumagai and Oba's correction (Phys. Rev. B 89, 195205), and count from that method's own band edges. The ions beyond the cell are added, as a second vibration that a point charge displaces, to the relaxation energies, Huang–Rhys factors, light, barriers and cross-sections. Cross-sections follow Alkauskas, Yan and Van de Walle (Phys. Rev. B 90, 075202), on each method's anharmonic curves. All take HSE06's electron–phonon coupling with the bands within 26 meV of the edge, uncorrected for the cell's charge, and a point charge's Sommerfeld factor at HSE06's harmonic mean mass. That analysis is by our own code. There is no spin–orbit coupling, dispersion term, vibrational entropy or narrowing of the gap by vibrations.", "lab_check": {"result": "This kind missed most of the marks that were set before it was compared with measurements. Only its levels passed. The figures are HSE06's, mostly for Si, Ge and GaN, and no gate oxide or silicon nitride was checked.", "levels": "Passed in HSE06 and DD-r²SCAN, and missed in the other two. 55 of 57 were found, and missed by 0.13 eV on average (10% of the gap), and by up to 0.67. DD-r²SCAN's missed by 0.13, HISS's by 0.18 and r²SCAN's by 0.28. Differences within a host missed by 0.14 eV, which is 90% of their mean size, though those over 0.2 eV had the right sign in 93% of pairs. The only three in oxides (Ga₂O₃ and ZnO) were all about 0.4 eV too shallow (34 to 71% of their depth). HSE06's gaps of GaN and AlN are 8% too narrow, and the other hybrids' 5 to 16% too wide. Oxides' gaps may be further off.", "relaxation_energies": "Missed. 20 were too large by 0.17 eV on average (53% of the measured mean), as an offset and not a factor, and the other hybrids' were larger still. In GaN about 0.07 eV of that comes from how the measured ones are defined. Changes within a host were good to 28%, and those over 0.1 eV had the right sign in 96% of pairs. Ten phonon energies were 37% too low, largely as they leave out the ions beyond the cell.", "light": "Missed. All 16 energies were too low, by 0.45 eV on average (17%; DD-r²SCAN's missed by 12% and HISS's by 11%) and by up to 1.3 in ZnO, though changes over 0.2 eV within a host all had the right sign. Ten widths in GaN were within 11% on average, but their order was unreliable.", "cross_sections": "Missed badly. 30 of 44 got a value. The 16 that release under three times their relaxation energy were off by a median factor of 10, and by up to 10⁵. The other 14 were off by a median factor of about 6,000, and by up to 10¹⁰ or more, nearly all too low, as were all 7 at attractive centres.", "barriers": "Missed. The cross-sections' own had a value for only 11, which missed by 0.02 eV on average, or as much as their size. Of the 16 classical barriers on the curves, 8 were under 0.1 eV, and the rest were 0.12 to 2.3 eV. So a high barrier or a small cross-section here doesn't show that the real capture is slow."}, "known_error": "A random sample, of 69 levels of 25 defects, was repeated in HSE06 in a cell about twice as large, at one k-point. In gaps over 2 eV the levels moved by 0.3% of the gap on average, the relaxation energies by 1.5% of their mean and the barriers by 5% of theirs. In narrower gaps those were 1.3%, 7% and 27%, the last mostly in a few cases. Cross-sections typically moved under twofold, but at worst by over 10⁵ (in Ge). By the later, fuller set of those repeats, about one in nine distances between the minima, and one in seven Huang–Rhys factors, moved by 10% or more. Searching 26 crossings in all coordinates changed their barriers by about 20% of their mean, and lowered 5 by over 0.1 eV. In a small cell, VASP's HSE06 repeated 172 sums of the two relaxation energies to 0.3% of their mean in the wider gaps, and to 0.5% in the narrower. In one more it ended in another electronic state, and was 55% higher. A barrier that rests on an extended curve is rough. Searching 61 defects again, with three times the random moves, found a lower state at 7 of their 183 stable charges (4%).", "definitions": "Q is the mass-weighted distance along the straight line from the higher charge's minimum (x = 0) to the lower's (x = 1). A charge's relaxation energy is its energy at the other's structure above its own minimum. Its phonon energy is from the cell's curvature along Q about that minimum, and its Huang–Rhys factor counts the phonons in its relaxation. A barrier on the curves is the least classical energy at which the two states meet, with the carrier at its band's edge. Tunnelling or a crossing off the line can make a real activation energy far lower, and a repulsive centre's field adds to it. Marcus's is (released − λ)²/4λ, for the mean relaxation energy λ, where the two are within twofold. A capture is inverted if it releases more than the final charge's relaxation energy. Light's energies are vertical ones, between the level and that band's edge. They're given where they lie in the gap and both charges keep the carrier on the defect, and don't show that it glows. A width is at half height, for a Gaussian. It takes one vibration along the line for all those in the cell, and so is narrower than they would give wherever soft and stiff ones both take part. A cross-section is for direct capture by many phonons alone, into one final structure, and is the coefficient over √(3kT/m), with the density-of-states mass. It leaves out capture through excited or hydrogen-like states, other vibrations, Auger capture and light, so a real one can be far larger. The carrier is taken to be in its band, though many oxides trap holes by themselves. A host's atom between the sites, with an empty site beside it, has sometimes just swung aside by about 1 Å, with its bonds whole. A small v is a vacancy.", "notes_with_values_in_HSE06_unless_they_name_another_method": ["Some of these results are doubtful; see the notes after them."], "band_gap_eV": {"HSE06": 3.14, "DD-r²SCAN": 3.5, "HISS": 3.68, "r²SCAN": 2.61}, "level_above_valence_band_eV": {"HSE06": 0.75, "DD-r²SCAN": 0.94, "HISS": 1.18, "r²SCAN": 0.38}, "distance_between_the_minima_u½Å": {"HSE06": 0.86, "DD-r²SCAN": 0.91, "HISS": 1.02, "r²SCAN": 0.77}, "longest_move_of_an_atom_Å": {"HSE06": 0.12, "DD-r²SCAN": 0.13, "HISS": 0.14, "r²SCAN": 0.1}, "part_of_each_relaxation_energy_from_ions_beyond_the_cell_eV": 0.09, "states": [{"charge": 1, "net_spin_μB": 2, "structure_in_HSE06": "One As lies on a 4-fold site of Si, with 4 C at 1.88 to 1.92 Å. A 4-fold site of Si is empty, 3.09 Å from the As.", "relaxation_energy_eV": {"HSE06": 0.27, "DD-r²SCAN": 0.3, "HISS": 0.37, "r²SCAN": 0.24}, "phonon_energy_meV": {"HSE06": 46, "DD-r²SCAN": 47, "HISS": 48, "r²SCAN": 46}, "Huang_Rhys_factor": {"HSE06": 4.7, "DD-r²SCAN": 5.3, "HISS": 6.6, "r²SCAN": 3.9}}, {"charge": 0, "net_spin_μB": 3, "structure_in_HSE06": "One As lies on a 4-fold site of Si, with 4 C at 1.86 to 1.94 Å. A 4-fold site of Si is empty, 3.04 Å from the As.", "relaxation_energy_eV": {"HSE06": 0.26, "DD-r²SCAN": 0.27, "HISS": 0.31, "r²SCAN": 0.23}, "phonon_energy_meV": {"HSE06": 44, "DD-r²SCAN": 44, "HISS": 45, "r²SCAN": 45}, "Huang_Rhys_factor": {"HSE06": 4.6, "DD-r²SCAN": 5.0, "HISS": 5.8, "r²SCAN": 3.9}}], "electron_capture": {"reaction": "As_Si–v_Si(+1) + e⁻ → As_Si–v_Si(0)", "centre": "attractive", "energy_released_eV": {"HSE06": 2.39, "DD-r²SCAN": 2.56, "HISS": 2.5, "r²SCAN": 2.23}, "barrier_on_the_curves_eV": {"HSE06": "over 2.5", "DD-r²SCAN": "over 2.5", "HISS": "over 2.5", "r²SCAN": "over 2.5"}, "Marcus's_barrier_eV": {"HSE06": "over 2.5", "DD-r²SCAN": "over 2.5", "HISS": "over 2.5", "r²SCAN": "over 2.5"}, "emitted_light_eV": {"HSE06": 2.13, "DD-r²SCAN": 2.29, "HISS": 2.19, "r²SCAN": 2.0}, "its_width_at_0_K_eV": {"HSE06": 0.31, "DD-r²SCAN": 0.32, "HISS": 0.32, "r²SCAN": 0.31}, "absorbed_light_that_frees_the_carrier_eV": {"HSE06": 2.66, "DD-r²SCAN": 2.86, "HISS": 2.87, "r²SCAN": 2.47}, "doubts_on_the_cross_section": "In HSE06 the capture releases over three times its relaxation energy, where one vibration gives far too little, and other routes usually take over. An attractive centre often captures much faster through its hydrogen-like states.", "direct_multiphonon_cross_section_at_300_K_cm²": {"HSE06": "under 1e-24", "DD-r²SCAN": "under 1e-24", "HISS": "under 1e-24", "r²SCAN": "under 1e-24"}, "in_HSE06": {"coupling_eV_per_u½Å": 0.0059, "coupling_taken_at": "As_Si–v_Si(+1)", "Sommerfeld_factor_at_300_K": 9.5}}, "hole_capture": {"reaction": "As_Si–v_Si(0) + h⁺ → As_Si–v_Si(+1)", "centre": "neutral", "energy_released_eV": {"HSE06": 0.75, "DD-r²SCAN": 0.94, "HISS": 1.18, "r²SCAN": 0.38}, "barrier_on_the_curves_eV": {"r²SCAN": 0.02}, "Marcus's_barrier_eV": {"HSE06": 0.22, "DD-r²SCAN": 0.37, "HISS": 0.51, "r²SCAN": 0.02}, "emitted_light_eV": {"HSE06": 0.48, "DD-r²SCAN": 0.64, "HISS": 0.81, "r²SCAN": 0.14}, "its_width_at_0_K_eV": {"HSE06": 0.32, "DD-r²SCAN": 0.34, "HISS": 0.37}, "absorbed_light_that_frees_the_carrier_eV": {"HSE06": 1.01, "DD-r²SCAN": 1.21, "HISS": 1.49, "r²SCAN": 0.61}, "direct_multiphonon_cross_section_at_300_K_cm²": {"HSE06": 6.4e-17, "DD-r²SCAN": 1.2e-17, "HISS": 2.4e-18, "r²SCAN": 9.7e-16}, "its_range_among_the_hybrids_in_decades": 1.4, "in_HSE06": {"coupling_eV_per_u½Å": 0.02, "coupling_taken_at": "As_Si–v_Si(+1)", "Sommerfeld_factor_at_300_K": 1.0, "coefficient_at_300_K_cm³_per_s": 5.8e-10, "cross_section_cm²": {"150 K": 6.2e-17, "450 K": 8.2e-17}, "its_activation_energy_near_300_K_eV": 0.01}}, "agreement_between_methods": {"the_level_lies": {"in the gap's lower half": "HSE06, DD-r²SCAN, HISS and r²SCAN"}, "the_lower_barrier_on_the_curves_is": {"the hole's": "HSE06, DD-r²SCAN, HISS and r²SCAN"}, "the_electron's_capture_is": {"inverted": "HSE06, DD-r²SCAN, HISS and r²SCAN"}, "the_hole's_capture_is": {"inverted": "HSE06, DD-r²SCAN, HISS and r²SCAN"}, "range_of_λ_among_the_hybrids_as_percent_of_its_mean": 26}, "atoms_in_HSE06": {"bonds_and_near_distances_that_change_most_Å_from_+1_to_0": ["C1–C6 3.429 → 3.298", "C1–C7 3.395 → 3.267", "C1–C5 3.388 → 3.295", "C1–Si4 1.865 → 1.844", "C5–Si3 1.854 → 1.834", "C5–Si2 1.857 → 1.837", "C4–As1 1.924 → 1.942", "Si1–C5 1.857 → 1.840", "C1–As1 1.881 → 1.865"], "shortest_distances_between_a_vacancy's_neighbours_Å": ["C–C 3.39 → 3.27 (3.09 in the perfect crystal)", "C–C 3.39 → 3.29 (3.08 in the perfect crystal)", "C–C 3.43 → 3.30 (3.08 in the perfect crystal)", "C–C 3.39 → 3.37 (3.08 in the perfect crystal)", "C–C 3.39 → 3.38 (3.09 in the perfect crystal)", "C–C 3.43 → 3.38 (3.09 in the perfect crystal)"], "columns": "atom | place at x = 0, in Å from the defect's middle | move to x = 1, in Å | moments at x = 0 and 1, in μB | Bader charges likewise", "nearest_atoms": ["As1 | 0.00 -0.89 -1.26 | 0.00 0.01 0.06 | 0.05 0.03 | 1.52 1.50", "C1 | -0.01 -1.08 0.61 | 0.01 0.11 0.05 | 0.58 0.33 | -1.79 -1.99", "C2 | -1.56 0.01 -1.89 | 0.00 0.00 0.00 | 0.00 0.00 | -2.36 -2.38", "C3 | 1.56 0.01 -1.89 | 0.00 0.00 0.00 | 0.01 0.00 | -2.36 -2.38", "C4 | 0.00 -2.70 -1.90 | 0.00 0.01 0.01 | 0.04 0.02 | -2.36 -2.39", "C5 | -1.68 1.86 0.58 | 0.00 0.00 0.00 | -0.49 0.53 | -2.21 -2.32", "C6 | 1.71 1.88 0.56 | -0.02 -0.02 0.01 | 0.58 0.53 | -2.25 -2.32", "C7 | -0.01 0.89 3.37 | 0.01 -0.01 -0.03 | 0.58 0.54 | -2.24 -2.31", "Si1 | -1.52 3.57 1.28 | -0.01 -0.02 -0.01 | -0.04 0.05 | 2.87 2.87", "Si2 | -3.09 0.87 1.28 | 0.01 0.01 -0.01 | -0.04 0.05 | 2.87 2.87", "Si3 | -1.53 1.80 -1.27 | -0.01 0.00 0.02 | -0.04 0.05 | 2.88 2.88", "Si4 | 1.58 -1.79 1.29 | -0.03 0.02 -0.01 | 0.05 0.03 | 2.87 2.87", "Si5 | -1.58 -1.80 1.29 | 0.04 0.03 -0.01 | 0.05 0.03 | 2.88 2.87"]}, "curves_in_HSE06": {"columns": "x | Q in u½Å | the cell's energy in eV above its own minimum, of As_Si–v_Si(+1) | of As_Si–v_Si(0). Brackets mark a point that the curve leaves out, as one charge's electrons are changing their state there or before it, and a dash one that wasn't obtained.", "points": ["-3.70 | -3.18 | 2.595 | 3.749", "-2.72 | -2.34 | 1.399 | 2.337", "-1.79 | -1.54 | 0.603 | 1.311", "-0.87 | -0.75 | 0.143 | 0.593", "0.00 | 0.00 | 0.000 | 0.170", "0.25 | 0.22 | 0.012 | 0.096", "0.50 | 0.43 | 0.046 | 0.043", "0.75 | 0.65 | 0.103 | 0.011", "1.00 | 0.86 | 0.182 | 0.000", "1.90 | 1.64 | 0.644 | 0.142", "2.86 | 2.46 | 1.402 | 0.602", "3.82 | 3.29 | 2.394 | 1.400", "4.84 | 4.17 | 3.605 | 2.597"]}, "host_crystal": {"primitive_cell_Å": ["3.0779 0.0000 0.0000", "-1.5390 2.6655 0.0000", "0.0000 0.0000 10.0772"], "supercell_matrix": [[0, 4, 0], [2, -1, -1], [-5, -2, 0]], "nearest_image_Å": 12.3, "means_over_directions_in_r²SCAN": {"optical_permittivity": 6.64, "static_permittivity": 10.0, "mean_longitudinal_optical_phonon_meV": 121}, "masses_of_one_band_and_valley_in_HSE06": {"electron": {"density_of_states": 0.35, "harmonic_mean": 0.34}, "hole": {"density_of_states": 1.6, "harmonic_mean": 0.68}}}, "notes_on_the_results": {"notes_with_values_in_HSE06_unless_they_name_another_method": ["This As_Si–v_Si(+1) lies 0.05 eV above the lowest that was found at that charge, which lies on the hexagonal site of Si and the hexagonal site of Si and has a net spin of 0 μB against this one's 2. The level between the two charges' lowest states, which needs a change of site, is at 0.80 eV from the valence band's edge.", "The search for starts, in HSE06 or r²SCAN, met a state well under its own lowest As_Si–v_Si(+1), at this charge or another, in which the host had rearranged further or another defect had formed. That state wasn't taken as a start.", "As_Si–v_Si(+1) has opposed moments, and may be a broken-symmetry stand-in for its true spin state.", "The search for starts, in HSE06 or r²SCAN, met a state well under its own lowest As_Si–v_Si(0), at this charge or another, in which the host had rearranged further or another defect had formed. That state wasn't taken as a start.", "In the search for starts As_Si–v_Si(0) had another spin within 0.1 eV, so its spin is undecided.", "One carrier changes the net spin by only 1 μB, so no single capture joins the two charges' lowest states."]}, "run_times": ["HSE06 relaxation and search for lower electronic states in our DFT code, 3 runs (159 atoms): 26 to 29 s each on one H100.", "HSE06 in our DFT code: both charges' relaxations, the points of both curves, and the searches for lower electronic states (159 atoms): 201 s on one H100.", "HSE06 relaxation of the perfect supercell, and band edges in the primitive cell, in our DFT code (160 atoms): 12 s on one H200.", "HSE06 electron–phonon couplings with the band edges in our DFT code (159 atoms): 76 s on one H100.", "DD-r²SCAN in our DFT code: both charges' relaxations, the points of both curves, and the searches for lower electronic states (159 atoms): 248 s on one H100.", "DD-r²SCAN relaxation of the perfect supercell, and band edges in the primitive cell, in our DFT code (160 atoms): 15 s on one H100.", "HISS in our DFT code: both charges' relaxations, the points of both curves, and the searches for lower electronic states (159 atoms): 257 s on one H100.", "HISS relaxation of the perfect supercell, and band edges in the primitive cell, in our DFT code (160 atoms): 33 s on one H200.", "r²SCAN in our DFT code: both charges' relaxations, the points of both curves, and the searches for lower electronic states (159 atoms): 1,182 s on 32 vCPUs (AMD EPYC 9755).", "r²SCAN relaxation of the perfect supercell, and band edges in the primitive cell, in our DFT code (160 atoms): 17 s on 32 vCPUs (AMD EPYC)."]}